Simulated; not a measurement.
{"formula": "BaAg2HfS4", "space_group": "I222", "property": "large polarons", "method": {"name": "r²SCAN+rVV10, by Fröhlich's model and Feynman's solution of it, from the band masses, the Born charges and the vibrations at Γ, with the response to a field in r²SCAN", "program": "dft", "known_error": "In our tests on six simple semiconductors and halides, the electrons' coupling lay within 20% of the value that follows from measurements in five (listed by Devreese, arXiv:cond-mat/0004497) and was half of it in CuCl (whose measured phonon we took from memory), and holes, edges of d or f bands and compounds of Pb, Bi or Po weren't tested."}, "notes": ["Spin–orbit coupling is left out. Where an edge is made of the levels of Hf, other than s levels, it can change that carrier's mass severalfold, and the other values change with the mass.", "Masses are in electron masses, at the polar phonons' energy from each band edge, and α is the Fröhlich coupling. The model leaves out short-range forces, which can trap a carrier whatever its α.", "Here k is in the reciprocal vectors of the cell that is given.", "The remaining notes are on the crystal's structure and ground state.", "r²SCAN+rVV10 puts Cu's and Ag's filled d levels too high, so such a compound's gap is typically 0.6 to 1.1 eV too narrow, and can close."], "caution": "Some of these results are doubtful; see the notes after them.", "values": {"electron_frohlich_coupling": null, "electron_polaron_binding_meV": null, "electron_polaron_mass_m_e": null, "hole_frohlich_coupling": 1.39, "hole_polaron_binding_meV": 31, "hole_polaron_mass_m_e": 0.54, "mean_longitudinal_polar_phonon_meV": 22}, "structure": {"cell": {"a": 6.613, "b": 7.233, "c": 8.242}, "sites": [["Ag", "4i", 0, 0, 0.3249], ["Ba", "2b", 0.5, 0, 0], ["Hf", "2d", 0, 0.5, 0], ["S", "8k", 0.1981, 0.3025, 0.8292]], "relaxed_in": "r²SCAN+rVV10", "starting_structure": "a calculated one from the Alexandria database"}, "ground_state": {"method": "r²SCAN+rVV10", "program": "dft", "energy_above_hull_meV_per_atom": 72, "magnetic_order": "none"}, "notes_on_the_results": {"notes": ["ε∞ is 6.13 and ε₀ is 12.1, and 1/ε∞ − 1/ε₀, as a mean over directions, is 0.0801. The longitudinal polar modes that screen most lie between 8 and 47 meV. One mean stands for them only roughly.", "Electrons, at Γ: the conductivity mass is 0.80, and α uses ⟨√m⟩² = 0.81. Summed over the polar modes, α is 1.92, and with a mean phonon of 22 meV the length √(ħ/2mω) is 14.8 Å. The polaron is bound by 42.6 meV, and its mass is 1.2. None of these numbers for the electrons counts as a value, since in r²SCAN+rVV10 another valley at a point near k = (0.67, 0, 0), or a flat stretch of the band, lies within 0.05 eV of their edge, and the model leaves that out.", "Holes, at the zone-boundary point k = (0, 0, 1): the conductivity mass is 0.42, and α uses ⟨√m⟩² = 0.42. Summed over the polar modes, α is 1.39, and with a mean phonon of 22 meV the length √(ħ/2mω) is 20.4 Å. The polaron is bound by 30.5 meV, and its mass is 0.54.", "With so narrow a calculated gap, ε∞ and a light band's mass can be far off, and the polarons' values with them."]}, "run_times": {"this_property": ["r²SCAN+rVV10 finite-difference Γ-point phonons with their ground state (8 atoms, 96 k-points): 65 s on 16 vCPUs (Intel Xeon).", "r²SCAN DFPT permittivity and Born charges with their ground state (8 atoms, 96 k-points, further k-points of its own for the field's response): 30 s on 16 vCPUs (Intel Xeon).", "r²SCAN+rVV10 single point with band energies, 3 runs (8 atoms, 4×4×4 k-mesh): from 8 s (bands at 15 k-points) to 39 s (bands at 56 k-points) on 4 vCPUs, summing to 76 s.", "Together these used 30 vCPU-minutes."]}}